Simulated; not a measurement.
{"formula": "CaH2", "space_group": "Pnma", "property": "relaxed structure and ground state", "method": {"name": "PBEsol", "program": "dft", "in_general": "The crystal is relaxed with density functional theory in a plane-wave PAW code, using PBEsol, a GGA functional, with spin. DFT starts from a learned potential's guess (PET-MAD or PET-OMat) where that lies near the starting structure, and from the starting structure too where the guess goes far. A few collinear magnetic orders are tried wherever a moment survives, and the relaxation keeps the starting symmetry unless such an order lowers it. All this is at 0 K, for perfectly ordered crystals, without zero-point energy, spin–orbit coupling, a Hubbard U or long-range dispersion forces."}, "values": {"volume_Å3_per_atom": 11.4, "density_g_per_cm3": 2.04, "formation_energy_eV_per_atom": -0.628, "band_gap_eV": 2.8, "least_direct_gap_eV": 3.55, "magnetic_order": "none"}, "structure": {"cell": {"a": 5.805, "b": 3.53, "c": 6.679}, "sites": [["Ca", "4c", 0.2394, 0.25, 0.1106], ["H", "4c", 0.3545, 0.25, 0.4279], ["H", "4c", 0.4741, 0.25, 0.8192]], "relaxed_in": "PBEsol", "starting_structure": "a measured one from the Crystallography Open Database", "before_relaxation": {"space_group": "Pnma", "cell": {"a": 5.97, "b": 3.602, "c": 6.834}, "sites": [["Ca", "4c", 0.2396, 0.25, 0.1099], ["H", "4c", 0.362, 0.25, 0.428], ["H", "4c", 0.471, 0.25, 0.828]]}}, "measured": ["Measured at 150 K: a = 5.970 Å, b = 3.602 Å and c = 6.834 Å (Lang et al., Journal of the American Chemical Society, 2010; COD 4103660). The relaxed volume is 6.9% smaller. In the measured cell, the relaxed fractional coordinates put every atom within 0.07 Å of its measured place."], "notes_on_the_results": {"notes": ["Relaxed CaH₂: space group Pnma, 12 atoms in the primitive cell, 11.40 Å³ per atom, 2.04 g/cm³", "Neighbours: Ca has 9 H at 2.21 to 2.57 Å. H1 has 4 Ca (2 at 2.21, 1 at 2.22 and 1 at 2.25 Å). H2 has 5 Ca (1 at 2.38, 2 at 2.47 and 2 at 2.57 Å). The shortest Ca–Ca distance is 3.45 Å.", "Formation energy: −0.628 eV per atom, from fcc Ca (space group Fm-3m) and H₂ molecules.", "Magnetism: no moments survive from a start with parallel spins.", "Band gap (PBEsol): 2.80 eV, indirect, from a point near k = (0.33, 0, 0) to a point near k = (0.43, 0.38, 0). The least direct gap is 3.55 eV, at a point near k = (0.17, 0, 0.31). Here k is in the reciprocal axes of the conventional cell."]}, "run_times": {"this_calculation": ["PBEsol single point, 2 runs (12 atoms): 7 s (60 k-points, spin-polarised) and 7 s (280 k-points) on 4 vCPUs (Intel Xeon).", "PBEsol relaxation (12 atoms, 60 k-points, 5 steps): 6 s on 4 vCPUs (Intel Xeon).", "PBEsol single point with band energies, 3 runs (12 atoms, 72 k-points): from 5 s (bands at 27 k-points) to 7 s (bands at 100 k-points) on 4 vCPUs (Intel Xeon), summing to 17 s.", "Together these used 2.5 vCPU-minutes."]}}